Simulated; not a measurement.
{"formula": "MgNiBr4", "space_group": "R-3m", "property": "Bader charges", "method": {"name": "r²SCAN+U+rVV10 (U = 2.4 eV on Ni), with Bader's analysis of the density", "program": "our DFT code", "known_error": "In our tests on over 100 crystals, our DFT code's and VASP's mean charges of an element differed by 0.01 e in the median, and by about 0.3 e at most, in perchlorates, where our DFT code's match a calculation with all the electrons."}, "notes": ["Sites are numbered by element in the order of the structure's list, and are given only where an element's atoms differ by 0.05 e or more.", "A Bader charge is not an oxidation state: in a salt it's usually smaller, and in an alloy it also counts how the atoms share the space.", "Our own script averages the atoms' charges, and gives any maximum of the density on a bond between two like atoms of a non-metal or metalloid to those atoms.", "The remaining notes are on the crystal's structure and ground state.", "In our tests on five chlorides and bromides, the gap in r²SCAN with a U was up to 1.5 eV too narrow.", "r²SCAN+U+rVV10 can choose the wrong magnetic order, or give one to a crystal that really has none."], "caution": "The crystal's structure or ground state is in some doubt; see the notes after the results.", "values": {"mean_charges_e": {"Mg": 1.71, "Ni": 1.02, "Br": -0.68}, "charges_of_unlike_sites_e": {"Br1": -0.51, "Br2": -0.85}, "mean_basin_volumes_Å3": {"Mg": 5.7, "Ni": 11.3, "Br": 33.3}}, "structure": {"cell": {"a": 3.737, "c": 37.242}, "sites": [["Mg", "3a", 0, 0, 0], ["Ni", "3b", 0, 0, 0.5], ["Br", "6c", 0, 0, 0.1289], ["Br", "6c", 0, 0, 0.2922]], "relaxed_in": "r²SCAN+U+rVV10 (U = 2.4 eV on Ni)", "starting_structure": "a calculated one, made by putting other elements into a structure from the Materials Project or the Crystallography Open Database and relaxing it with the learned potential PET-OMat"}, "ground_state": {"method": "r²SCAN+U+rVV10", "program": "our DFT code", "energy_above_hull_meV_per_atom": 8, "magnetic_order": "ferromagnetic", "kind_of_order_is_decided_in_this_method": false}, "notes_on_the_results": {"notes": ["The remaining notes are on the crystal's structure and ground state.", "The magnetic order is undecided, since the lowest states are too close to rank with confidence."]}, "run_times": {"this_property": ["Our DFT code, r²SCAN+U+rVV10 single point with Bader charges (6 atoms, 338 k-points, spin-polarised): 32 s on 4 vCPUs (AMD EPYC)."]}}